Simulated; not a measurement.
{"formula": "IrGa", "space_group": "C2/m", "property": "electric field gradients and quadrupole couplings", "method": {"name": "r²SCAN", "program": "dft", "known_error": "These runs use's own PAW data, which differ from the ground state's."}, "notes": ["The gradients are for atoms at rest. Vzz is the tensor's principal value of largest size. A coupling is the size of eQVzz/h, for the isotope's tabulated quadrupole moment Q (Stone, IAEA, INDC(NDS)-0833, 2021). A site's number counts its element's sites in the structure's order.", "Spin–orbit coupling is left out, which can move the gradients at and beside Ir. In our tests it moved some heavy elements' by next to nothing, and Bi's in Bi₂Se₃ by over half."], "caution": "Some of these results are doubtful; see the notes after them.", "structure": {"cell": {"a": 17.69, "b": 2.958, "c": 4.333, "beta": 99.11}, "sites": [["Ir", "4i", 0.0595, 0, 0.2825], ["Ir", "4i", 0.1818, 0, 0.8277], ["Ga", "4i", 0.3136, 0, 0.6613], ["Ga", "4i", 0.4374, 0, 0.2136]], "relaxed_in": "r²SCAN", "starting_structure": "a guess, made by putting other elements into another crystal's structure, and relaxing or resizing it with learned potentials"}, "values": {"sites": {"Ir1": {"Vzz_1e21_V_per_m2": 4.92, "asymmetry": 0.36, "Vzz_axis": "at 53° to its shortest bond (to Ga)", "isotope": "191Ir", "quadrupole_coupling_size_MHz": 97.2, "highest_NQR_line_MHz": 49.6}, "Ir2": {"Vzz_1e21_V_per_m2": -2.4, "asymmetry": 0.22, "Vzz_axis": "at 23° to its shortest bond (to Ga)", "isotope": "191Ir", "quadrupole_coupling_size_MHz": 47.4, "highest_NQR_line_MHz": 23.9}, "Ga1": {"Vzz_1e21_V_per_m2": -6.3, "asymmetry": 0.21, "isotope": "69Ga", "quadrupole_coupling_size_MHz": 26.0, "highest_NQR_line_MHz": 13.1}, "Ga2": {"Vzz_1e21_V_per_m2": -1.84, "asymmetry": 0.75, "isotope": "69Ga", "quadrupole_coupling_size_MHz": 7.6, "highest_NQR_line_MHz": 4.14}}}, "ground_state": {"method": "r²SCAN", "program": "dft", "energy_above_hull_meV_per_atom": 0, "magnetic_order": "none"}, "notes_on_the_results": {"notes": ["By Löwdin's projections in the DFT code, Ir1's d orbitals hold 8.14 electrons, and dxy + dx²−y² − (dxz + dyz)/2 − dz² is −0.04, with z along the axis of Vzz; Ir2's d orbitals hold 8.13 electrons, and dxy + dx²−y² − (dxz + dyz)/2 − dz² is −0.02, with z along the axis of Vzz. These counts move charge from anions to cations, so they compare only between sites with like neighbours, and to about 0.03 electron. A positive imbalance makes Vzz more positive, but uneven p orbitals, which aren't counted, often outweigh it.", "The gradient at Ir1 and Ir2 is less sure than the known error says.", "At Ga1 and Ga2, a coarser mesh of k-points may change the gradient by up to a quarter, or by 0.04 × 10²¹ V/m² where it is small."]}, "run_times": {"this_property": ["r²SCAN single point with electric field gradients (8 atoms, 4,160 k-points): 36 s on 16 vCPUs (Intel Xeon).", "r²SCAN single point with electric field gradients on a coarser k-mesh as a check (8 atoms, 1,728 k-points): 40 s on 4 vCPUs (Intel Xeon).", "r²SCAN single point (8 atoms, 960 k-points): 15 s on 16 vCPUs (AMD EPYC).", "Together these used 16 vCPU-minutes."]}}